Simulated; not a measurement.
{"material": "amorphous Sn₅₃Al₄₀In₇ oxide", "family": "amorphous oxide semiconductors", "design": {"base": "Sn", "second": "In", "second_percent": 7, "third": "Al", "third_percent": 40, "fourth": null, "fourth_percent": 0}, "nominal_atomic_percent": {"Al": 14.47, "In": 2.53, "O": 63.83, "Sn": 19.17}, "method": "One cell of this glass, which learned potentials quenched from the melt and DFT then relaxed. One cell's values scatter about the glass's. Springs kept the hot anions from pairing. So fast a quench leaves more disorder than a real glass has, and the composition may really crystallise or unmix. VASP then calculated the cells in r²SCAN+rVV10 at one k-point, without spin. A cell counts as relaxed if no force is over 0.15 eV/Å. A learned potential proposes how the ions follow a strain or a field, and directions in which it slides are pinned. That can leave one cell's modulus a fifth too high. The moduli are Voigt's averages, an upper bound. Neighbours are counted within 1.32 times the cation's usual distance to its three nearest anions, and their means are over the cations. The mean bond length averages each kind of bond's median. The formation energy is from the elements' crystals and molecules, whose runs had their own cutoff and k-meshes, with no correction. The electrons' responses are plain r²SCAN's. The spectrum is of independent electrons on a finer mesh, with the empty bands raised by HSE06's shift. Tauc's line is fitted where α is 30,000 to 200,000 per cm, and no gap is given where it ends well below the cells' lowest transitions. The index is at 633 nm, from ε∞ in a finite field, with that spectrum's dispersion.", "check_against_measurements": {"summary": "Against measurements on dense films and bulk glasses of oxides and oxynitrides, this method's mean error, and its root-mean-square error in a change, were: density 1% low and 5% (45 cases); Young's modulus 18% low and 21% (29 cases); index 1% high and 3% (34 cases); dielectric constant κ 3% low and 37% (76 cases); Tauc gap 13% low and 23% (31 cases, and 1 with no value). Over amorphous materials of all sorts, they were 1% high and 2% for 50 bond lengths, and 1% high and 13% for 53 coordination numbers. No formation energy or thermal conductivity was compared.", "properties": {"density": {"bar": "met", "least_change_taken_as_resolved": "12%"}, "Young's modulus": {"bar": "missed, with an error in a change of 21% (23% among films), against a bar of 11% and 64% for predicting no change", "least_change_taken_as_resolved": "26%"}, "refractive index": {"bar": "missed, with an error in a change of 4.1% among films, against a bar of 3.5% and 19% for predicting no change", "least_change_taken_as_resolved": "7%"}, "dielectric constant κ": {"bar": "missed, with an error in a change of 37% (45% among films), against a bar of 15% and 90% for predicting no change", "least_change_taken_as_resolved": "57%"}, "mean bond length": {"bar": "missed, with an error in a change of 2.7% among films, against a bar of 2% and 22% for predicting no change", "least_change_taken_as_resolved": "4%"}, "mean coordination number": {"bar": "missed, with an error in a change of 13% (15% among films), against a bar of 10% and 69% for predicting no change", "least_change_taken_as_resolved": "17%"}}}, "atoms_in_the_cell": {"Al": 15, "In": 3, "O": 65, "Sn": 19}, "density_g_per_cm3": 5.534, "youngs_modulus_gpa": 140.486, "mean_coordination": 5.405, "mean_bond_length_angstrom": 1.993, "formation_energy_ev_per_atom": -2.29, "static_dielectric_constant": 12.787, "refractive_index": 1.933, "bulk_modulus_gpa": 132.207, "shear_modulus_gpa": 53.098, "electronic_dielectric_constant": 3.607, "hse06_gap_between_levels_at_gamma_ev": 3.034, "failures": [], "structure_from_the_learned_potential": {"cubic_cell_side_angstrom": 10.681, "positions_angstrom": {"Al": [[6.835, 0.778, 9.294], [0.247, 1.621, 3.748], [5.687, 5.173, 4.123], [4.314, 7.679, 5.298], [7.883, 3.184, 10.18], [8.375, 9.973, 3.224], [4.969, 7.696, 2.343], [1.115, 6.367, 5.423], [5.873, 1.286, 3.813], [2.76, 3.69, 4.584], [6.062, 5.329, 0.94], [7.445, 4.373, 6.611], [9.831, 10.4, 9.327], [2.839, 2.178, 2.318], [10.425, 4.037, 5.495]], "In": [[1.793, 1.818, 7.802], [4.068, 9.794, 8.346], [0.071, 2.623, 0.421]], "O": [[7.065, 2.5, 3.852], [7.508, 8.107, 6.229], [5.655, 10.341, 10.247], [6.41, 4.695, 2.544], [2.546, 10.158, 2.055], [9.986, 5.753, 5.797], [1.741, 5.856, 7.258], [0.418, 8.006, 6.009], [6.446, 3.092, 7.107], [2.983, 3.948, 2.691], [8.792, 3.435, 6.092], [2.251, 5.877, 9.904], [1.592, 3.19, 9.662], [4.783, 6.42, 6.606], [6.81, 10.424, 4.028], [4.254, 4.419, 8.394], [6.039, 0.112, 7.846], [2.344, 1.862, 4.093], [5.301, 6.924, 3.921], [2.749, 2.936, 6.285], [2.702, 7.089, 4.945], [8.849, 5.738, 3.193], [1.336, 9.952, 4.418], [0.274, 3.448, 7.207], [3.854, 9.167, 4.173], [5.397, 9.29, 1.826], [2.652, 0.034, 6.945], [9.567, 4.169, 9.656], [2.589, 8.204, 8.065], [8.424, 0.36, 6.174], [10.316, 6.477, 8.663], [7.505, 7.754, 9.298], [10.642, 1.135, 8.511], [1.332, 4.623, 4.89], [9.965, 9.582, 7.569], [10.498, 0.513, 0.228], [0.593, 6.909, 3.689], [3.396, 1.909, 0.602], [7.127, 4.795, 10.362], [7.584, 5.672, 7.786], [2.979, 10.09, 10.164], [0.762, 8.308, 1.694], [9.715, 0.338, 3.572], [0.17, 1.277, 5.697], [8.907, 6.872, 0.651], [8.206, 9.3, 1.695], [4.522, 4.088, 4.888], [9.067, 8.661, 4.272], [10.025, 3.204, 3.877], [0.66, 5.074, 1.281], [5.072, 8.908, 6.441], [3.933, 1.804, 8.439], [3.282, 7.112, 2.041], [6.033, 7.048, 1.079], [4.893, 7.634, 9.017], [1.04, 1.986, 2.119], [0.207, 8.978, 9.763], [6.22, 2.294, 10.257], [7.118, 5.361, 5.174], [4.533, 1.266, 2.683], [8.16, 2.021, 8.819], [8.697, 2.95, 1.132], [8.116, 10.301, 9.775], [4.974, 1.095, 5.395], [4.446, 4.698, 0.503]], "Sn": [[10.251, 9.928, 5.535], [4.255, 0.014, 1.009], [6.999, 8.851, 0.273], [8.586, 6.844, 4.962], [3.096, 0.189, 5.024], [4.346, 3.067, 9.939], [0.739, 4.767, 8.711], [9.373, 1.883, 7.166], [8.277, 3.713, 2.962], [8.586, 6.04, 9.587], [2.631, 5.364, 1.211], [1.249, 9.869, 0.537], [10.279, 6.633, 1.988], [4.602, 2.974, 6.786], [6.628, 10.172, 6.059], [2.048, 8.338, 3.351], [6.328, 7.314, 7.656], [3.465, 6.353, 8.27], [0.619, 8.112, 7.985]]}}, "structure_relaxed_by_dft": {"cubic_cell_side_angstrom": 10.667, "positions_angstrom": {"Al": [[6.819, 0.781, 9.284], [0.251, 1.624, 3.736], [5.684, 5.172, 4.119], [4.31, 7.671, 5.292], [7.869, 3.178, 10.169], [8.368, 9.962, 3.214], [4.969, 7.695, 2.345], [1.117, 6.352, 5.427], [5.864, 1.28, 3.808], [2.762, 3.69, 4.574], [6.049, 5.319, 0.935], [7.434, 4.364, 6.596], [9.812, 10.393, 9.32], [2.84, 2.178, 2.319], [10.416, 4.024, 5.485]], "In": [[1.784, 1.809, 7.769], [4.056, 9.793, 8.34], [0.079, 2.629, 0.417]], "O": [[7.056, 2.493, 3.846], [7.497, 8.096, 6.223], [5.636, 10.331, 10.226], [6.391, 4.69, 2.541], [2.538, 10.145, 2.062], [9.975, 5.738, 5.802], [1.746, 5.839, 7.244], [0.402, 7.99, 6.009], [6.446, 3.071, 7.09], [2.981, 3.951, 2.686], [8.782, 3.428, 6.081], [2.244, 5.871, 9.89], [1.626, 3.191, 9.646], [4.778, 6.411, 6.598], [6.802, 10.406, 4.017], [4.251, 4.409, 8.377], [6.036, 0.111, 7.832], [2.344, 1.865, 4.086], [5.302, 6.921, 3.919], [2.748, 2.928, 6.273], [2.697, 7.084, 4.947], [8.831, 5.733, 3.191], [1.329, 9.933, 4.413], [0.275, 3.444, 7.199], [3.854, 9.151, 4.161], [5.387, 9.287, 1.82], [2.639, 0.021, 6.926], [9.566, 4.157, 9.646], [2.586, 8.199, 8.052], [8.413, 0.362, 6.153], [10.302, 6.472, 8.647], [7.498, 7.748, 9.28], [10.628, 1.14, 8.506], [1.332, 4.615, 4.883], [9.946, 9.581, 7.563], [10.479, 0.523, 0.231], [0.578, 6.905, 3.696], [3.387, 1.907, 0.606], [7.118, 4.791, 10.344], [7.57, 5.657, 7.776], [2.96, 10.077, 10.154], [0.775, 8.271, 1.674], [9.706, 0.343, 3.557], [0.179, 1.279, 5.688], [8.906, 6.855, 0.642], [8.201, 9.263, 1.693], [4.519, 4.088, 4.881], [9.051, 8.662, 4.276], [10.013, 3.205, 3.866], [0.66, 5.052, 1.278], [5.059, 8.9, 6.43], [3.929, 1.776, 8.421], [3.285, 7.102, 2.045], [6.032, 7.04, 1.082], [4.888, 7.619, 9.021], [1.044, 1.981, 2.111], [0.207, 8.974, 9.754], [6.198, 2.295, 10.234], [7.114, 5.356, 5.164], [4.52, 1.262, 2.683], [8.148, 2.019, 8.813], [8.683, 2.949, 1.131], [8.1, 10.29, 9.771], [4.973, 1.087, 5.391], [4.437, 4.694, 0.493]], "Sn": [[10.236, 9.917, 5.531], [4.239, 0.015, 1.006], [6.987, 8.841, 0.268], [8.592, 6.84, 4.962], [3.094, 0.185, 5.008], [4.313, 3.058, 9.919], [0.742, 4.758, 8.697], [9.353, 1.877, 7.157], [8.264, 3.711, 2.958], [8.577, 6.03, 9.569], [2.63, 5.364, 1.206], [1.236, 9.859, 0.55], [10.266, 6.612, 1.987], [4.598, 2.967, 6.78], [6.617, 10.161, 6.048], [2.04, 8.324, 3.349], [6.319, 7.303, 7.649], [3.459, 6.348, 8.261], [0.614, 8.109, 7.981]]}}, "run_times": ["melt and quench on the learned potential PET-MAD-S 1.6 (with VASP's single points, to correct its pressure), 6 runs (97 to 102 atoms): 3,326 to 4,670 s each on 16 vCPUs (AMD EPYC, Intel Xeon).", "r²SCAN+rVV10 relaxation in VASP, 6 runs (97 to 102 atoms): 335 to 1,698 s each on 16 vCPUs (AMD EPYC, Intel Xeon).", "r²SCAN response to a field in VASP, 4 runs (97 to 102 atoms): 1,669 to 3,723 s each on 16 vCPUs (AMD EPYC).", "r²SCAN+rVV10 force constants in VASP, 4 runs (97 to 102 atoms): 566 to 766 s each on 16 vCPUs (AMD EPYC).", "r²SCAN+rVV10 elastic constants in VASP, 6 runs (97 to 102 atoms): 973 to 1,955 s each on 16 vCPUs (AMD EPYC).", "HSE06 levels in VASP, 4 runs (97 to 102 atoms): 214 to 518 s each on 16 vCPUs (AMD EPYC).", "r²SCAN optical spectrum in VASP, 4 runs (97 to 102 atoms): 1,202 to 2,481 s each on 16 vCPUs (AMD EPYC)."]}